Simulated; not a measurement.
{"formula": "KLiPuCl6", "space_group": "P-31c", "property": "band gap", "method": {"name": "HSE06, without phonons or spin–orbit coupling", "program": "dft", "known_error": "We have no test on such magnets, and in our tests on four magnetic dioxides of actinides HSE06 missed the measured gap by 0.3 eV on average."}, "notes": ["Whether the gap is direct is judged in the zone of the magnetic cell, which is twice as large as the crystal's primitive cell and folds its bands.", "Spin–orbit coupling, which is left out, splits a partly filled f shell, and may change this gap markedly.", "The remaining notes are on the crystal's structure and ground state.", "A partly filled 5f shell has several states in r²SCAN, and a calculation can end in one that is up to 0.1 eV per atom above the lowest, with another gap and another ranking of the magnetic orders.", "r²SCAN puts the filled 5f levels of plutonium too high and the empty ones too low, so the real gap may be much wider than r²SCAN's, as it was by 1.5 to 2 eV in our tests of three dioxides.", "r²SCAN+rVV10 can choose the wrong magnetic order, or give one to a crystal that really has none."], "caution": "The crystal's structure or ground state is in some doubt; see the notes after the results.", "values": {"band_gap_eV": 2.98, "gap_type": "direct", "least_direct_gap_eV": 2.98, "band_gap_with_spin_orbit_eV": null}, "structure": {"cell": {"a": 6.702, "c": 13.218}, "sites": [["K", "2b", 0, 0, 0], ["Li", "2c", "1/3", "2/3", 0.25], ["Pu", "2d", "2/3", "1/3", 0.25], ["Cl", "12i", -0.0048, 0.3653, 0.6393]], "relaxed_in": "r²SCAN+rVV10", "starting_structure": "a calculated one from the Alexandria database"}, "ground_state": {"method": "r²SCAN+rVV10", "program": "dft", "energy_above_hull_meV_per_atom": 14, "band_gap_eV": 1.32, "band_gap_with_spin_orbit_eV": 1.14, "magnetic_order": "antiferromagnetic", "kind_of_order_is_decided_in_this_method": false}, "notes_on_the_results": {"notes": ["HSE06 with spin–orbit coupling isn't set up here for magnets. The change that the coupling makes in r²SCAN+rVV10 would leave a gap of 2.80 eV, but what it does to this partly filled shell there needn't hold in HSE06.", "The remaining notes are on the crystal's structure and ground state.", "The ground state's moments on plutonium are the spins alone, without the orbital moments that spin–orbit coupling brings. The real moments on plutonium, and their order, may be quite different, or they may vanish.", "In its magnetic order, a distortion strains the crystal by up to 1.0% and shifts atoms by up to 0.05 Å, which is averaged out in the structure that is given.", "The ground state's band edges weren't searched for again with spin–orbit coupling, so its gap with that may be too wide.", "A run with spin–orbit coupling can settle in several states, so it was started both afresh and from the saved density of a run without the coupling. The two ended 2 meV per Pu atom apart, which is too close to rank. The values with the coupling are those of the start from the density, and the fresh start had a gap of 1.36 eV. These starts can't rule out a still lower state. Each run that read the density was on the DFT code, and its time includes a repeat of the run that saved it.", "Its orders lie further apart than couplings of spins could put them, mostly by their fillings of the 5f orbitals, so the order is in doubt."]}, "run_times": {"this_property": ["HSE06 single point with band energies, 2 runs (36 atoms, 6 k-points, bands at 6 k-points, spin-polarised): 22 to 28 min each on 32 vCPUs (Intel Xeon).", "PBEsol+U single point, 2 runs (36 atoms, 4 k-points, spin-polarised): 21 to 92 s each on 4 vCPUs.", "PBEsol+U search for the lowest filling of the orbitals (36 atoms, 4 k-points, spin-polarised, light settings): 2.1 min on 4 vCPUs (AMD EPYC).", "Together these used 27 vCPU-hours."]}}